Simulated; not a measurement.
{"formula": "GdNpO4", "space_group": "P4/mmm", "property": "orbital make-up of the electronic states", "method": {"name": "r²SCAN+U (U = 1 eV on Np), with Löwdin's projections of the states", "program": "dft", "known_error": "We haven't tested it with a U on an f shell, and without a U another choice of orbitals often changes a share by 10 to 60% of itself, and typically moves a centre by 0.1 eV, or by 0.3 for an early metal's d and 0.7 for a metal's p."}, "notes": ["The DFT code projects the states on free atoms' orbitals, made orthogonal by Löwdin's method, and our own script averages over energy, so counts and shares are approximate.", "A shell's centre is the mean energy of the middle 80% of its filled states, over all its element's atoms, and its marks are the means around their 10% and 90% points. Its count includes its share of the bonds, so a formally empty shell has one too.", "What a shell has below the lowest energy that is counted, as in the 2s bands of N, O and F, is left out, so its count can be short.", "r²SCAN puts Gd's filled 4f states about 3 eV too high, and its empty ones too low.", "Energies are from the valence-band top, and states are counted down to −12 eV. A shell may have gaps between its marks, so its centre is a mean and needn't be a level. Weight in a distant band can pull a mark far out, and the centre too.", "The U lowers the filled states of the shell that it acts on and raises the empty ones, so these figures depend on its size.", "In reality the 5f states of Np are much changed by spin–orbit coupling and by correlation, which are left out, so their figures are only a rough guide.", "The shares of the highest filled and the lowest empty state are means over any states that are degenerate with them. Those within 0.3 eV can differ, since a flatter band nearby can outweigh that state.", "The rest of the states lies in shells that aren't named, such as most elements' outer s, or in no orbital, as between the atoms. Most metals' empty p shells aren't projected on, so their neighbours' counts and shares take in part of that weight.", "The d shells of Gd and Np are wide enough to take in part of the neighbours' states, so their weight in the filled states can be too high.", "These states are calculated without spin–orbit coupling, which would split Gd 4f.", "The remaining notes are on the crystal's structure and ground state.", "The ground state's moments on neptunium are the spins alone, without the orbital moments that spin–orbit coupling brings. The real moments on neptunium, and their order, may be quite different, or they may vanish.", "With spin–orbit coupling a gap in r²SCAN+U is usually too narrow, so it needn't be nearer the real one than the gap without.", "r²SCAN+U can choose the wrong magnetic order, or give one to a crystal that really has none."], "caution": "The crystal's structure or ground state is in some doubt; see the notes after the results.", "structure": {"cell": {"a": 3.78, "c": 5.404}, "sites": [["Gd", "1a", 0, 0, 0], ["Np", "1d", 0.5, 0.5, 0.5], ["O", "4i", 0, 0.5, 0.2655]], "relaxed_in": "r²SCAN+U (U = 1 eV on Np)", "starting_structure": "a calculated one, made by putting other elements into a structure from the Materials Project or the Crystallography Open Database and relaxing it with the learned potential PET-OMat"}, "values": {"filled_shells": {"Gd 5d": {"electrons_per_atom": 1.1, "centre_eV": -3.4, "lower_mark_eV": -4.7, "upper_mark_eV": -1.6}, "Gd 4f": {"electrons_per_atom": 7.1, "centre_eV": -2.62, "lower_mark_eV": -3.1, "upper_mark_eV": -1.9}, "Np 6d": {"electrons_per_atom": 1.4, "centre_eV": -4.0, "lower_mark_eV": -4.8, "upper_mark_eV": -2.2}, "Np 5f": {"electrons_per_atom": 3.5, "centre_eV": -1.51, "lower_mark_eV": -3.5, "upper_mark_eV": -0.4}, "O 2p": {"electrons_per_atom": 4.7, "centre_eV": -2.75, "lower_mark_eV": -4.5, "upper_mark_eV": -1.2}}, "shares_within_0.3_eV_of_the_valence_band_top_percent": {"O 2p": 60, "Np 5f": 29, "Gd 4f": 8, "the rest": 2}, "shares_within_0.3_eV_of_the_conduction_band_bottom_percent": {"Np 5f": 88, "O 2p": 8, "Np 6d": 1, "Gd 5d": 1, "the rest": 2}, "shares_of_the_highest_filled_state_percent": {"O 2p": 87, "Gd 4f": 12, "the rest": 1}, "shares_of_the_lowest_empty_state_percent": {"Np 5f": 99, "Gd 5d": 1}, "other_spins_edge_below_the_valence_band_top_eV": 0.78, "other_spins_edge_above_the_conduction_band_bottom_eV": 0.96, "top_and_bottom_have_opposite_spins": false}, "ground_state": {"method": "r²SCAN+U", "program": "dft", "energy_above_hull_meV_per_atom": 7, "magnetic_order": "ferromagnetic"}, "notes_on_the_results": {"notes": ["The remaining notes are on the crystal's structure and ground state.", "The electrons with a U may settle in several states, and this is the lowest that a search found in this cell."]}, "run_times": {"this_property": ["r²SCAN+U single point with density of states (6 atoms, 384 k-points, 2,250-point k-mesh for the density of states, spin-polarised): 22 s on 16 vCPUs (Intel Xeon)."]}}